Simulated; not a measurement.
{"formula": "RbTcF6", "space_group": "R-3m", "property": "a calculation that gave no result", "of": {"calculation": "magnetocrystalline anisotropy", "settings": {"functional": "r2SCAN", "self-consistent": false}}, "method": {"name": "magnetocrystalline anisotropy, for the crystal as relaxed in r²SCAN", "program": "dft"}, "notes": ["The remaining notes are on the crystal's structure and ground state.", "r²SCAN can choose the wrong magnetic order, or give one to a crystal that really has none."], "caution": "The crystal's structure or ground state is in some doubt; see the notes after the results.", "structure": {"cell": {"a": 7.72, "c": 7.607}, "sites": [["Rb", "3a", 0, 0, 0], ["Tc", "3b", 0, 0, 0.5], ["F", "18h", 0.1136, 0.8864, 0.6451]], "relaxed_in": "r²SCAN", "starting_structure": "a calculated one from the Alexandria database"}, "ground_state": {"method": "r²SCAN", "program": "dft", "energy_above_hull_meV_per_atom": 0, "magnetic_order": "ferromagnetic", "kind_of_order_is_decided_in_this_method": false}, "notes_on_the_results": {"notes": ["The anisotropy is not settled, since second variation couldn't be solved, and self-consistent runs alone aren't made for an order of so low a symmetry. The finest k-mesh has 128 points, with a smearing of 0.05 eV.", "The remaining notes are on the crystal's structure and ground state.", "The magnetic order is undecided, since the lowest states are too close to rank with confidence.", "A distortion to a lower symmetry strains the crystal by up to 2.4% and shifts atoms by up to 0.03 Å, which is averaged out in the structure that is given.", "Without a U, the gap in r²SCAN of a compound with moments on an open d shell can be several times too narrow."]}, "run_times": {"this_calculation": ["r²SCAN single point with force-theorem magnetic anisotropy, stopped by an error (8 atoms, 128 k-points, spin-polarised): 15 s on 16 vCPUs (Intel Xeon).", "r²SCAN single point (8 atoms, 128 k-points, spin-polarised): 30 s on 4 vCPUs (Intel Xeon).", "pymatgen, Ewald sums of magnetic dipoles: 1 s on 4 vCPUs (AMD EPYC).", "Together these used 6.1 vCPU-minutes."]}}